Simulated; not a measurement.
{"formula": "Au4In2Bi", "space_group": "C2/c", "property": "Mössbauer parameters", "of": {"nucleus": "197Au"}, "method": {"name": "r²SCAN", "program": "dft", "known_error": "Those of linear gold(I) were 11 to 38% too small, and those of square-planar gold(III) up to 1.9 mm/s off, most of all where the measured one is near zero."}, "notes": ["Spin–orbit coupling is left out, which can move the gradients at and beside Au, In and Bi. In our tests it moved some heavy elements' by next to nothing, and Bi's in Bi₂Se₃ by over half.", "The line was fitted to shifts from −1.47 to +2.45 mm/s, so one outside that range may be further off."], "caution": "The crystal's structure or ground state is in some doubt; see the notes after the results.", "structure": {"cell": {"a": 17.49, "b": 5.273, "c": 6.99, "beta": 105.92}, "sites": [["Au", "8f", 0.0759, 0.2594, 0.1896], ["Au", "8f", 0.1803, 0.3934, 0.9342], ["In", "8f", 0.174, 0.1154, 0.5852], ["Bi", "4e", 0, 0.769, 0.25]], "relaxed_in": "r²SCAN", "starting_structure": "a calculated one from the Alexandria database"}, "values": {"sites": {"Au1": {"isomer_shift_mm_per_s": null, "quadrupole_splitting_mm_per_s": 1.3, "Vzz_1e21_V_per_m2": 11.8, "asymmetry": 0.52, "Vzz_axis": "at 89° to its shortest bond (to Au)"}, "Au2": {"isomer_shift_mm_per_s": null, "quadrupole_splitting_mm_per_s": -1.67, "Vzz_1e21_V_per_m2": -15.2, "asymmetry": 0.47, "Vzz_axis": "towards a neighbouring Au"}}}, "ground_state": {"method": "r²SCAN", "program": "dft", "energy_above_hull_meV_per_atom": 60, "magnetic_order": "none"}, "notes_on_the_results": {"notes": ["The parameters are for atoms at rest. Velocities are for the γ ray of 77.3 keV. The splitting has the sign of eQVzz, for the ground level's tabulated quadrupole moment Q of +547 mb (Stone, IAEA, INDC(NDS)-0833, 2021). A site's number counts its element's sites in the structure's order.", "At Au1 the isomer shift comes out as +2.63 mm/s.", "At Au2 the isomer shift comes out as +2.40 mm/s.", "By Löwdin's projections in the DFT code, Au1's d orbitals hold 9.70 electrons, and dxy + dx²−y² − (dxz + dyz)/2 − dz² is +0.01, with z along the axis of Vzz; Au2's d orbitals hold 9.68 electrons, and dxy + dx²−y² − (dxz + dyz)/2 − dz² is +0.01, with z along the axis of Vzz. These counts move charge from anions to cations, so they compare only between sites with like neighbours, and to about 0.03 electron. A positive imbalance makes Vzz more positive, but uneven p orbitals, which aren't counted, often outweigh it.", "The isomer shift is against a source in Pt, from the density at the nucleus by a straight line that is fitted to the measured shifts of 12 sites. It misses those by nearly a fifth of their range, so the shift isn't given as a value.", "The remaining notes are on the crystal's structure and ground state.", "The crystal's relaxation moved far from the starting structure."]}, "run_times": {"this_property": ["r²SCAN single point with electric field gradients (14 atoms, 675 k-points): 39 s on 16 vCPUs (Intel Xeon).", "r²SCAN single point with electric field gradients on a coarser k-mesh as a check (14 atoms, 315 k-points): 2.9 min on 4 vCPUs (Intel Xeon).", "r²SCAN single point (14 atoms, 315 k-points): 28 s on 16 vCPUs (Intel Xeon).", "Together these used 29 vCPU-minutes."]}}